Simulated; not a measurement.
{"formula": "Ni4BP", "space_group": "C2/c", "property": "optical response and colour of a metal", "method": {"name": "r²SCAN", "program": "dft", "known_error": "In our tests on 21 metals, its reflectance near 633 nm missed the measured one by 4 percentage points in the median, but by 19 to 28 in copper, TiN and AuAl₂, and in an earlier test by 38 in VN."}, "notes": ["The spectrum is that of independent particles, without local fields or spin–orbit coupling. The free electrons' damping isn't calculated, but taken as 0.1 eV. The transitions between bands are smeared by 0.1 eV, and their lifetimes, which would smooth peaks and dips, are left out.", "A reflectance is a flat surface's at normal incidence, and the colour is that of its mirror reflection in daylight. They and ε are means over polarisations. The film is free-standing and has that mean ε, and the sunlight is AM1.5G. The sphere is far smaller than the wavelength, and a value for a range is a mean over photon energy.", "The lowest plasmon is taken as the first energy at which ε₁ rises through zero with an ε₂ under 2, or under 5 if that zero is sharp. The strongest peak of energy loss can lie far higher. Over 8 eV ε₁ often grazes zero, so the plasmon can be many eV wide, and another zero could have counted. Its energy hasn't been tested against measurement."], "caution": "The crystal's structure or ground state is in some doubt; see the notes after the results.", "structure": {"cell": {"a": 6.43, "b": 9.602, "c": 4.173, "beta": 113.86}, "sites": [["Ni", "8f", 0.1188, 0.1741, 0.0777], ["Ni", "8f", 0.2057, 0.4304, 0.3133], ["B", "4e", 0, 0.0001, 0.25], ["P", "4e", 0, 0.6352, 0.25]], "relaxed_in": "r²SCAN", "starting_structure": "a calculated one from the Alexandria database"}, "values": {"unscreened_plasma_energy_of_free_electrons_eV": 4.1, "least_unscreened_plasma_energy_over_polarisations_eV": 3.82, "polarisation_of_plasmon_and_onset": "in the direction in which the crystal conducts best", "lowest_plasmon_eV": 20.82, "interband_onset_eV": null, "reflectance_percent": {"450 nm": 46, "550 nm": 52, "633 nm": 55, "650 nm": 55}, "permittivity_at_633_nm": {"ε1": -2.3, "ε2": 19}, "interband_ε2": {"0.5 eV": 62, "0.75 eV": 35, "1 eV": 25, "1.25 eV": 25, "1.5 eV": 22, "2 eV": 18, "3 eV": 12, "5 eV": 8.0}, "plasmonic_quality_−ε1/ε2_at_633_nm": 0.12, "colour_CIELAB": {"L*": 77, "a*": 1, "b*": 6, "C*": 6}, "sunlight_absorbed_by_an_opaque_piece_percent": 43, "daylight_through_a_10_nm_film_percent": 27, "width_of_hyperbolic_range_eV": 0.0, "absorption_of_a_small_sphere_in_water_um2_per_um3": {"400 to 700 nm": 18, "700 to 1350 nm": 6.0}, "mean_interband_ε2_from_800_to_2500_nm": 31}, "ground_state": {"method": "r²SCAN", "program": "dft", "energy_above_hull_meV_per_atom": 72, "magnetic_order": "none"}, "notes_on_the_results": {"notes": ["The free electrons' plasma energy is 4.10 eV (4.6 at 11° from c, 3.9 along b and 3.8 at 35° from a). The plasmon is given for light polarised in the direction in which the crystal conducts best. That polarisation's ε₁ first rises through zero at 1.43 eV, but with an ε₂ of 17 that is too damped to count as a plasmon. The lowest zero that is sharp, or has little loss, is the plasmon at 20.82 eV.", "For light polarised in the direction in which the crystal conducts best, the ε₂ of the transitions between bands is already over 1 at 0.3 eV, the lowest energy that is looked at, so no onset is given. A clear window, in which it stays under 1 just above the plasmon, is looked for only where the plasmon lies under 5 eV.", "At 633 nm, depending on the polarisation, the reflectance runs from 52 to 58%, a contrast of 6 points.", "The absorption of a small sphere of it in water has no strong, clear peak between 0.5 and 5 eV, but rises to 47 μm² per μm³ by 5 eV. The sphere's plasmon needs ε₁ near −3.5 and a small ε₂.", "From 2.42 eV to 3.74 eV, ε₁ is negative for one polarisation and positive for another, and that is the widest of several such stretches. But to count as hyperbolic it has to be larger in size than ε₂ in both, and no such range is 0.05 eV wide. Within that stretch it comes nearest at 3.13 eV, where ε is −1.7 + 11i along b and 1.4 + 8.9i at 6° from c.", "The remaining notes are on the crystal's structure and ground state.", "Another structure of this formula, one from Alexandria in space group P4/mmm, lies 14 meV per atom below the crystal."]}, "run_times": {"this_property": ["r²SCAN single point with independent-particle optics (12 atoms, 528 k-points, 264-point k-mesh for the optics, 163 bands, k·p interpolation between the k-points): 2.9 min on 16 vCPUs (Intel Xeon)."]}}